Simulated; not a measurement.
{"formula": "Ho", "space_group": "Fm-3m", "property": "orbital make-up of the electronic states", "method": {"name": "r²SCAN, with Löwdin's projections of the states", "program": "our DFT code", "known_error": "In our tests on 61 crystals, our DFT code and VASP agreed within 0.05 eV on a centre and 1 point on a share nine times in ten, but another choice of orbitals often changes a share by 10 to 60% of itself, and typically moves a centre by 0.1 eV, or by 0.3 for an early metal's d and 0.7 for a metal's p."}, "notes": ["Our DFT code projects the states on free atoms' orbitals, made orthogonal by Löwdin's method, and our own script averages over energy, so counts and shares are approximate.", "A shell's centre is the mean energy of the middle 80% of its filled states, over all its element's atoms, and its marks are the means around their 10% and 90% points. Its count includes its share of the bonds, so a formally empty shell has one too.", "Energies are from the Fermi level, and states are counted down to −17 eV. A shell may have gaps between its marks, so its centre is a mean and needn't be a level. Weight in a distant band can pull a mark far out, and the centre too.", "Densities of states are of both spins, and are converged to about 5%, except beside narrow peaks and in dips. Those at the Fermi level are averaged over about 0.1 eV, so beside a steep edge they take in its tail.", "The rest of the states lies in shells that aren't named, such as most elements' outer s, or in no orbital, as between the atoms. Most metals' empty p shells aren't projected on, so their neighbours' counts and shares take in part of that weight.", "The d shell of Ho is wide enough to take in part of the neighbours' states, so its weight in the filled states and at the Fermi level can be too high.", "The remaining notes are on the crystal's structure and ground state.", "Ho is calculated as trivalent, with its 4f electrons held in the core, so their moment and levels are left out. Its PAW file is pslibrary's, regenerated with an added f projector that was set by agreement with VASP."], "structure": {"cell": {"a": 4.981}, "sites": [["Ho", "4a", 0, 0, 0]], "relaxed_in": "r²SCAN", "starting_structure": "a calculated one from the Materials Project"}, "values": {"filled_shells": {"Ho 5d": {"electrons_per_atom": 2.1, "centre_eV": -0.99, "lower_mark_eV": -2.2, "upper_mark_eV": -0.2}}, "states_at_the_fermi_level_per_eV_per_atom": 1.36, "mean_states_per_eV_per_atom_in_ranges_from_the_fermi_level": {"−1.5 to 0 eV": 1.08, "−0.3 to 0 eV": 1.45, "0 to 0.3 eV": 1.33, "0 to 1.5 eV": 1.46}, "shares_at_the_fermi_level_percent": {"Ho 5d": 91, "the rest": 9}, "states_at_the_fermi_level_per_eV_per_atom_of_its_element": {"Ho 5d": 1.23}}, "ground_state": {"method": "r²SCAN", "program": "our DFT code", "energy_above_hull_meV_per_atom": 39, "magnetic_order_without_4f_moments": "none"}, "notes_on_the_results": {"notes": ["Within 1.5 eV of the Fermi level the density of states, per eV and atom and averaged over about 0.1 eV, is highest (1.72) at +0.45 eV. Within 1.5 eV of the Fermi level it is lowest (0.77) at −1.10 eV.", "The remaining notes are on the crystal's structure and ground state.", "Another structure of this formula, a measured one (COD 9010994) in space group P6_3/mmc, lies 38 meV per atom below the crystal."]}, "run_times": {"this_property": ["Our DFT code, r²SCAN single point with density of states (1 atom, 12×12×12 k-mesh, 23×23×23 k-mesh for the density of states): 5 s on 4 vCPUs (AMD EPYC)."]}}